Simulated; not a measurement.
{"material": "amorphous SiO₂/largely crystalline HfO₂ with an oxide layer of 50% Al and 50% Sn", "family": "dipole layers between amorphous silica and largely crystalline hafnia", "design": {"dopant": "Al", "codopant": "Sn", "share": 50}, "added_cations_1e14_per_cm2": {"Al": 3.63, "Sn": 3.63}, "method": "Learned potentials made this structure. NEP89 quenched the two films, and PET-MAD relaxed them, and then, with every mass set to 25 u, melted the middle of the stack at 5000 K, held it at 3200 K for 4.5 ps, cooled it to 1400 K in 9 ps and then to 100 K, and relaxed it. r²SCAN at 500 eV (PAW, Γ point, dipole correction) then relaxed it for up to 12 steps, towards 0.12 eV/Å. Atoms tagged 0 stayed where the potentials put them, and those tagged 2 moved as one body. The undoped stacks' and crystalline oxides' values were calculated beforehand in the DFT code, with the same PAW files. A threshold shift is the vacuum step of a blank, which is the same stack with a layer of HfO₂, less this stack's.", "check_against_measurements": "This method missed its check: for six elements, differences between mean shifts were 0.32 V off, where 0.25 was allowed and predicting no change gives 0.44. That supports a large change's direction, and not its size. The other quantities are unchecked. Measured with Al alone, in other stacks: +40 mV for each 10¹⁴/cm² (Suarez-Segovia et al., IEEE Electron Device Letters), and +0.12 V for 0.56 nm of its oxide (Zheng et al., IEEE Transactions on Electron Devices, 2022). No measured shift was compared for Sn.", "limits": "There is no silicon channel, gate metal or fixed charge, and the layer was put at the interface by hand. The potentials have no explicit long-range electrostatics. PET-MAD's energies favour large dipoles more than r²SCAN's do, so it probably exaggerates differences between layers. The slab's free faces can set its gap. The melt's height is fixed by an assumed volume for each oxide, which the added thickness mostly repeats.", "note": "This is one small glass. Its step scatters from glass to glass by 0.6 to 1.2 V, depending on the layer, so only the mean of many is a prediction. A state's shares are as the DFT code divides it among the atoms, and another division would give other shares.", "zero_of_the_shifts": "The blank only adds HfO₂ to HfO₂, which should shift nothing, yet its vacuum step lies 0.26 ± 0.05 V from that of the stack with no layer, for an unknown cause. So the zero of these shifts is unsure by about that much, and those from the blank were mostly more negative than the measured ones.", "threshold_shift_of_all_cells_V": {"mean": 0.034, "standard_error": 0.079, "cells": 118, "mean_from_the_stack_with_no_layer": 0.298}, "r2SCAN": {"vacuum_step_hafnia_less_silica_eV": -1.809, "slab_gap_eV": 3.725, "highest_filled_state_shares": {"O": 0.95, "Si": 0.0, "Hf": 0.05, "Sn": 0.0, "Al": 0.0}, "lowest_empty_state_shares": {"O": 0.58, "Si": 0.04, "Hf": 0.06, "Sn": 0.3, "Al": 0.02}, "threshold_shift_V": 0.427, "largest_force_left_eV_per_angstrom": 0.089, "dopants": {"Al": {"effective_coordination_number": 4.07, "oxygen_bond_angstrom": 1.769, "share_of_its_oxygens_on_Si": 0.08, "share_of_its_oxygens_on_Hf": 0.62}, "Sn": {"effective_coordination_number": 4.71, "oxygen_bond_angstrom": 2.002, "share_of_its_oxygens_on_Si": 0.45, "share_of_its_oxygens_on_Hf": 0.4}}, "Si_O_Si_bridges": 42, "oxygens_on_one_Si": 12, "O_O_bonds": 0}, "structure_from_the_learned_potentials": {"cell_angstrom": [10.5, 10.5, 29.0], "elements": "O O O O O O O O Si O Si O O O Si O Si O O Si O Si O O Si Si Si O O O Si O O O Si O Si O O O Si O O O O O O O O Si Si Si Si O Si O O O O Si O O Si O Si O Si O O O Si Si Hf O O Hf Hf O O O O Hf O O O O O Hf O Hf O O O O Hf O O Hf O Hf O Hf O O O O O O Hf O O O O Hf Hf Hf O Hf O O Hf O O O Hf O Hf O O O Hf Hf O O Hf O Hf O O O Hf O Hf O O O Sn O O O Al Sn O O O O O O Al O Sn O O Al Al Sn", "tags": "0010101011011011001010000001111001010101011010001010001011110011101010112121222212122121111211212112121222112222121121221121221221221121111212111111111111111111111111", "positions_angstrom": [[5.346, 7.885, 5.529], [6.791, 5.822, 5.93], [7.32, 10.032, 10.554], [0.037, 2.566, 6.745], [2.36, 8.446, 11.905], [3.437, 4.273, 8.164], [8.08, 7.919, 12.077], [1.665, 0.792, 5.777], [6.738, 9.87, 15.26], [6.949, 2.004, 9.99], [1.586, 2.216, 6.539], [7.117, 4.643, 9.798], [9.666, 8.596, 14.172], [2.336, 8.826, 7.275], [7.803, 0.717, 9.568], [1.728, 3.51, 9.904], [7.77, 0.373, 6.378], [4.191, 5.452, 5.905], [7.95, 3.454, 11.945], [1.474, 7.513, 7.752], [5.443, 3.318, 11.627], [8.383, 5.905, 6.199], [7.542, 0.557, 7.973], [5.347, 9.317, 7.725], [9.937, 8.491, 5.989], [5.214, 8.133, 8.84], [2.143, 9.734, 5.914], [0.531, 4.038, 12.072], [5.663, 8.689, 12.233], [4.0, 8.647, 9.751], [10.353, 0.33, 11.112], [5.153, 6.782, 7.925], [8.458, 3.424, 8.064], [2.93, 2.949, 12.178], [2.932, 2.97, 8.979], [4.376, 0.759, 12.016], [5.375, 6.476, 6.328], [7.62, 10.337, 13.975], [8.534, 5.994, 7.824], [0.33, 9.354, 10.628], [9.028, 3.075, 6.566], [9.785, 0.447, 15.369], [9.666, 5.068, 10.05], [8.937, 9.77, 6.078], [0.496, 6.762, 11.572], [9.098, 7.178, 5.452], [3.725, 9.862, 5.473], [1.899, 6.135, 6.972], [9.377, 0.909, 9.952], [8.52, 4.809, 8.934], [6.922, 8.589, 11.197], [2.922, 4.879, 6.733], [5.168, 9.394, 6.097], [10.449, 7.977, 7.443], [9.245, 10.226, 14.019], [0.84, 8.941, 5.21], [6.465, 7.805, 9.835], [1.052, 1.406, 11.296], [9.732, 0.258, 12.598], [1.508, 2.96, 11.411], [6.382, 10.398, 5.664], [2.355, 1.893, 7.925], [1.219, 8.001, 10.823], [4.01, 2.182, 9.854], [7.982, 4.417, 13.236], [8.192, 1.866, 5.87], [4.222, 2.269, 11.474], [2.261, 3.598, 5.941], [1.608, 7.39, 9.362], [8.988, 4.465, 5.714], [10.228, 5.351, 11.556], [6.832, 3.383, 10.787], [3.912, 2.447, 23.365], [4.506, 2.496, 17.753], [2.623, 4.2, 23.735], [5.015, 7.509, 17.739], [1.247, 4.199, 22.265], [0.125, 9.449, 21.969], [7.904, 5.942, 21.774], [7.899, 9.444, 21.774], [6.065, 4.402, 16.341], [3.909, 9.447, 23.366], [2.85, 3.876, 15.571], [5.378, 5.948, 21.967], [5.063, 7.697, 23.786], [6.68, 4.179, 20.038], [2.651, 9.447, 21.782], [5.539, 4.207, 18.243], [6.551, 6.12, 18.208], [0.094, 3.827, 18.517], [9.774, 3.142, 16.674], [7.869, 7.696, 23.727], [9.746, 1.96, 18.91], [1.04, 6.378, 15.22], [1.246, 7.7, 22.267], [9.034, 7.744, 19.525], [2.618, 0.697, 23.737], [2.873, 9.508, 19.588], [1.347, 7.881, 19.973], [3.915, 5.947, 23.363], [1.712, 0.684, 20.217], [6.498, 4.199, 22.26], [7.191, 0.476, 16.489], [10.309, 7.7, 23.79], [5.065, 4.198, 23.788], [2.621, 7.7, 23.738], [4.156, 0.591, 19.392], [1.876, 2.72, 18.074], [9.157, 9.447, 23.358], [2.654, 5.951, 21.782], [0.127, 2.45, 21.969], [5.373, 9.449, 21.97], [3.973, 4.106, 19.852], [9.159, 2.448, 23.359], [5.105, 0.436, 17.346], [7.997, 4.322, 16.234], [5.061, 0.698, 23.79], [3.003, 2.26, 19.701], [7.868, 0.7, 23.723], [10.308, 0.698, 23.787], [7.552, 9.34, 19.601], [6.178, 9.233, 18.151], [7.87, 4.201, 23.736], [9.236, 5.39, 17.838], [6.49, 0.699, 22.258], [7.901, 2.456, 21.775], [9.021, 1.259, 17.029], [0.13, 5.95, 21.974], [10.312, 4.197, 23.789], [3.844, 7.56, 19.431], [1.244, 0.699, 22.265], [9.159, 5.946, 23.361], [8.86, 6.048, 15.462], [10.365, 7.918, 16.803], [6.493, 7.699, 22.257], [1.511, 9.812, 17.997], [2.759, 5.723, 19.571], [6.681, 7.622, 20.239], [7.037, 8.269, 15.378], [2.653, 2.445, 21.783], [8.01, 5.98, 19.622], [5.375, 2.449, 21.969], [8.043, 2.556, 19.765], [1.402, 4.246, 20.132], [8.23, 3.452, 14.488], [9.187, 5.505, 12.806], [0.016, 8.674, 18.614], [5.18, 10.168, 15.443], [3.966, 5.53, 17.877], [9.065, 10.058, 18.347], [2.511, 9.866, 16.474], [7.999, 7.192, 13.957], [6.994, 0.756, 20.084], [7.413, 2.804, 17.842], [9.21, 4.252, 19.988], [6.871, 5.554, 13.591], [3.821, 9.303, 17.577], [1.858, 9.209, 15.076], [2.996, 2.607, 16.703], [3.201, 0.944, 16.344], [4.001, 9.406, 11.559], [4.021, 7.215, 16.019], [1.332, 5.588, 17.73], [0.592, 8.124, 15.131], [10.291, 6.169, 16.601], [2.771, 5.722, 16.094]]}, "structure_after_r2SCAN": {"cell_angstrom": [10.5, 10.5, 29.0], "elements": "O O O O O O O O Si O Si O O O Si O Si O O Si O Si O O Si Si Si O O O Si O O O Si O Si O O O Si O O O O O O O O Si Si Si Si O Si O O O O Si O O Si O Si O Si O O O Si Si Hf O O Hf Hf O O O O Hf O O O O O Hf O Hf O O O O Hf O O Hf O Hf O Hf O O O O O O Hf O O O O Hf Hf Hf O Hf O O Hf O O O Hf O Hf O O O Hf Hf O O Hf O Hf O O O Hf O Hf O O O Sn O O O Al Sn O O O O O O Al O Sn O O Al Al Sn", "tags": "0010101011011011001010000001111001010101011010001010001011110011101010112121222212122121111211212112121222112222121121221121221221221121111212111111111111111111111111", "positions_angstrom": [[5.346, 7.885, 5.529], [6.791, 5.822, 5.93], [7.234, 10.066, 10.565], [0.037, 2.566, 6.745], [2.332, 8.474, 11.894], [3.437, 4.273, 8.164], [8.069, 7.929, 12.04], [1.665, 0.792, 5.777], [6.712, 9.88, 15.195], [6.9, 2.027, 9.939], [1.586, 2.216, 6.539], [7.106, 4.669, 9.786], [9.639, 8.584, 14.12], [2.336, 8.826, 7.275], [7.759, 0.725, 9.567], [1.739, 3.521, 9.91], [7.77, 0.373, 6.378], [4.191, 5.452, 5.905], [7.913, 3.438, 11.909], [1.474, 7.513, 7.752], [5.41, 3.336, 11.6], [8.383, 5.905, 6.199], [7.542, 0.557, 7.973], [5.347, 9.317, 7.725], [9.937, 8.491, 5.989], [5.214, 8.133, 8.84], [2.143, 9.734, 5.914], [0.516, 3.999, 12.068], [5.645, 8.653, 12.235], [4.005, 8.665, 9.754], [10.343, 0.309, 11.082], [5.153, 6.782, 7.925], [8.458, 3.424, 8.064], [2.91, 2.9, 12.183], [2.932, 2.97, 8.979], [4.41, 0.746, 12.003], [5.375, 6.476, 6.328], [7.616, 10.348, 13.927], [8.534, 5.994, 7.824], [0.285, 9.324, 10.598], [9.028, 3.075, 6.566], [9.764, 0.421, 15.348], [9.675, 5.052, 10.039], [8.937, 9.77, 6.078], [0.521, 6.73, 11.569], [9.098, 7.178, 5.452], [3.725, 9.862, 5.473], [1.899, 6.135, 6.972], [9.325, 0.9, 9.973], [8.52, 4.809, 8.934], [6.897, 8.597, 11.178], [2.922, 4.879, 6.733], [5.168, 9.394, 6.097], [10.449, 7.977, 7.443], [9.238, 10.213, 13.984], [0.84, 8.941, 5.21], [6.476, 7.807, 9.817], [1.057, 1.376, 11.22], [9.767, 0.264, 12.59], [1.498, 2.927, 11.394], [6.382, 10.398, 5.664], [2.355, 1.893, 7.925], [1.204, 7.991, 10.81], [3.994, 2.165, 9.855], [7.953, 4.417, 13.182], [8.192, 1.866, 5.87], [4.215, 2.255, 11.468], [2.261, 3.598, 5.941], [1.616, 7.38, 9.359], [8.988, 4.465, 5.714], [10.238, 5.326, 11.541], [6.796, 3.395, 10.749], [3.861, 2.468, 23.295], [4.455, 2.506, 17.683], [2.572, 4.221, 23.665], [4.964, 7.524, 17.665], [1.195, 4.22, 22.195], [0.073, 9.47, 21.898], [7.853, 5.963, 21.704], [7.847, 9.465, 21.704], [6.013, 4.405, 16.274], [3.857, 9.468, 23.295], [2.822, 3.887, 15.5], [5.326, 5.969, 21.897], [5.011, 7.718, 23.716], [6.629, 4.199, 19.971], [2.599, 9.468, 21.712], [5.487, 4.219, 18.17], [6.5, 6.13, 18.139], [0.044, 3.841, 18.457], [9.724, 3.149, 16.613], [7.817, 7.716, 23.656], [9.697, 1.977, 18.857], [1.01, 6.378, 15.153], [1.194, 7.721, 22.196], [8.985, 7.755, 19.446], [2.566, 0.718, 23.666], [2.823, 9.523, 19.514], [1.288, 7.898, 19.906], [3.863, 5.968, 23.293], [1.669, 0.706, 20.14], [6.446, 4.219, 22.19], [7.154, 0.48, 16.431], [10.258, 7.72, 23.72], [5.013, 4.218, 23.717], [2.569, 7.721, 23.668], [4.107, 0.6, 19.315], [1.838, 2.744, 18.001], [9.106, 9.468, 23.287], [2.603, 5.972, 21.711], [0.075, 2.47, 21.899], [5.322, 9.47, 21.9], [3.925, 4.121, 19.792], [9.108, 2.469, 23.288], [5.059, 0.448, 17.266], [7.948, 4.344, 16.172], [5.009, 0.719, 23.719], [2.954, 2.273, 19.63], [7.816, 0.721, 23.652], [10.256, 0.719, 23.716], [7.5, 9.357, 19.527], [6.124, 9.249, 18.088], [7.819, 4.221, 23.665], [9.193, 5.405, 17.775], [6.439, 0.72, 22.187], [7.85, 2.477, 21.704], [8.975, 1.268, 16.974], [0.078, 5.971, 21.904], [10.26, 4.217, 23.718], [3.793, 7.57, 19.365], [1.192, 0.72, 22.194], [9.107, 5.967, 23.29], [8.828, 6.059, 15.403], [10.335, 7.92, 16.729], [6.442, 7.72, 22.186], [1.465, 9.815, 17.925], [2.715, 5.737, 19.51], [6.637, 7.642, 20.162], [7.01, 8.28, 15.318], [2.601, 2.466, 21.713], [7.961, 5.998, 19.551], [5.323, 2.47, 21.899], [7.991, 2.58, 19.696], [1.355, 4.261, 20.061], [8.169, 3.455, 14.444], [9.168, 5.495, 12.763], [-0.033, 8.681, 18.536], [5.152, 10.172, 15.365], [3.91, 5.544, 17.806], [9.022, 10.07, 18.297], [2.467, 9.876, 16.401], [7.965, 7.189, 13.9], [6.953, 0.775, 20.008], [7.365, 2.809, 17.775], [9.165, 4.269, 19.929], [6.841, 5.559, 13.521], [3.774, 9.306, 17.496], [1.838, 9.2, 15.006], [2.951, 2.616, 16.626], [3.154, 0.952, 16.282], [3.995, 9.397, 11.565], [3.998, 7.205, 15.934], [1.283, 5.592, 17.645], [0.572, 8.118, 15.058], [10.26, 6.17, 16.536], [2.738, 5.726, 16.015]]}, "run_times": ["melt and quench of 2 cells with the learned potential PET-MAD, 64 runs (166 atoms): 2,218 to 4,771 s each on 4 vCPUs (AMD EPYC, Intel Xeon).", "r²SCAN relaxation, 128 runs (166 atoms): 93 to 1,556 s each on 16 vCPUs (AMD EPYC, Intel Xeon).", "HSE06 single point, 4 runs (166 atoms): 420 to 564 s each on 16 vCPUs (AMD EPYC)."]}